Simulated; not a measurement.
{"material": "amorphous Hf₀.₉Dy₀.₁O₁.₉₅ on InP", "family": "amorphous insulators on silicon, germanium and other cubic channels", "design": {"channel": "InP", "host": "Hf", "guest": "Dy", "share": 0.1, "nitrogen": 0}, "what": "one cell of amorphous Hf₀.₉Dy₀.₁O₁.₉₅", "formula": "Dy4Hf31O68", "method": "Quenched from the melt with the learned potential PET-MAD, which also gave the vibrations, and relaxed with its cell in r²SCAN (our DFT code). The gap with vibrations is from one snapshot, so its difference from the gap at rest is noisy. A gap is at Γ. It passes over one filled level for every 20 anions, and up to as many empty ones that are spread over fewer than ten atoms. The optical permittivity is from r²SCAN in VASP.", "check_against_measurements": {"summary": "This method failed its check, against internal photoemission from one group on 12 channels and photoemission from seven groups on silicon. Between channels, a change in the insulator's conduction edge over the channel's valence edge was 0.68 eV off (root mean square), where 0.5 was allowed and predicting no change gives 0.70. A change of insulator was 0.69 eV off for electrons, against 0.64, and 0.87 for holes, against 0.92. Without silica, both were about twice as far off as predicting no change. Against internal photoemission, the conduction edges of insulators other than silica lay 0.5 eV too low on silicon, on average, and 0.5 eV too high on germanium. Barriers for holes were 0.7 eV too high on average, and Al₂O₃'s and HfO₂'s on silicon 0.9 to 2.3 eV too high. Nine of the alloy channels weren't compared, SiGe among them. The channel's gap, which the barrier for electrons subtracts, is unchecked, as are the density, the permittivity and the bonds.", "properties": {}}, "known_limit": "Where our DFT code holds a lanthanide's 4f shell in the core, it uses pslibrary's PAW files with an added f projector. That projector was set by agreement with VASP, so a repeat in VASP isn't wholly independent.", "caveats": ["The learned potential treated Dy as Y. DFT has Dy with its 4f shell in the core, so the edges leave out any 4f levels.", "By our own rule, a cell is partly crystallised if its cations' strongest Bragg peak is over half a perfect crystal's. Glassy ones have 0.15 to 0.4 of it, and some lie between.", "The hybrid's gaps of these glasses can miss those of real films by about 2 eV either way. Silica's is 9.9 eV against a measured 8.9 (Afanas'ev and Stesmans, 2000)."], "quench_ps": 13.8, "partly_crystallised": false, "density_g_cm3": 9.036, "optical_permittivity_zz": 4.115, "gap_ev": {"r2scan": 4.716, "hse06": 5.813, "dielectric_dependent_pbe0": 6.504, "dielectric_dependent_pbe0_with_vibrations": 5.807}, "cations": {"Dy": {"anions_around": 6.5, "median_bond_angstrom": 2.297}, "Hf": {"anions_around": 6.516, "median_bond_angstrom": 2.11}}, "largest_force_left_ev_angstrom": 0.021, "structure_from_learned_potential": {"lattice_angstrom": [[11.093, 0.0, 0.0], [0.0, 11.093, 0.0], [0.0, 0.0, 11.093]], "sites_fractional": [["Dy", 0.35, 0.1068, 0.4042], ["O", 0.1099, 0.2029, 0.195], ["Hf", 0.9907, 0.9621, 0.8951], ["Hf", 0.276, 0.445, 0.3382], ["Hf", 0.9266, 0.698, 0.1019], ["Hf", 0.164, 0.8654, 0.6663], ["O", 0.023, 0.9822, 0.616], ["O", 0.3959, 0.8911, 0.3423], ["O", 0.23, 0.4852, 0.1578], ["O", 0.4196, 0.0792, 0.9313], ["O", 0.1509, 0.6735, 0.6506], ["O", 0.5083, 0.2297, 0.4165], ["Hf", 0.2175, 0.0741, 0.1194], ["O", 0.8135, 0.122, 0.0369], ["Hf", 0.8296, 0.9139, 0.64], ["O", 0.6028, 0.2178, 0.9085], ["O", 0.4979, 0.9532, 0.7645], ["Hf", 0.4487, 0.8913, 0.5982], ["O", 0.9786, 0.1568, 0.8638], ["Hf", 0.2652, 0.3839, 0.6781], ["Dy", 0.4968, 0.6612, 0.3446], ["Hf", 0.6411, 0.6694, 0.6326], ["O", 0.6575, 0.5216, 0.2433], ["O", 0.1087, 0.7977, 0.4433], ["O", 0.2653, 0.6376, 0.3798], ["O", 0.8942, 0.2617, 0.2151], ["Hf", 0.7763, 0.1823, 0.8516], ["O", 0.0647, 0.3575, 0.0032], ["O", 0.6899, 0.6862, 0.4404], ["O", 0.4099, 0.3301, 0.0907], ["O", 0.7315, 0.2188, 0.3774], ["Hf", 0.0678, 0.6397, 0.8148], ["O", 0.8216, 0.9976, 0.8101], ["O", 0.2194, 0.4641, 0.526], ["Hf", 0.2366, 0.652, 0.0722], ["Hf", 0.0104, 0.9599, 0.4028], ["O", 0.6059, 0.0347, 0.12], ["O", 0.926, 0.5778, 0.4955], ["O", 0.8483, 0.7437, 0.2633], ["Hf", 0.2571, 0.3778, 0.0109], ["Hf", 0.9805, 0.1737, 0.6033], ["O", 0.8808, 0.8472, 0.4809], ["Hf", 0.0092, 0.351, 0.8305], ["O", 0.1788, 0.9579, 0.8262], ["O", 0.0053, 0.8071, 0.7785], ["Hf", 0.2349, 0.8078, 0.3019], ["O", 0.5007, 0.8349, 0.9898], ["O", 0.8447, 0.3366, 0.9382], ["O", 0.3926, 0.5079, 0.6992], ["O", 0.696, 0.5088, 0.6645], ["Hf", 0.7491, 0.1206, 0.2194], ["Hf", 0.3565, 0.911, 0.8941], ["O", 0.8907, 0.8435, 0.9954], ["O", 0.4746, 0.0705, 0.5657], ["O", 0.4544, 0.4657, 0.3584], ["O", 0.1086, 0.2738, 0.6915], ["O", 0.0511, 0.0277, 0.0509], ["Hf", 0.4782, 0.9064, 0.1643], ["O", 0.9467, 0.3192, 0.4973], ["O", 0.3558, 0.5382, 0.9666], ["O", 0.7377, 0.4381, 0.4439], ["Hf", 0.3886, 0.6323, 0.8153], ["Hf", 0.0383, 0.2913, 0.3375], ["O", 0.1114, 0.7394, 0.1786], ["O", 0.6581, 0.1665, 0.6925], ["O", 0.8257, 0.0823, 0.5581], ["O", 0.8643, 0.2877, 0.7104], ["O", 0.0838, 0.4675, 0.347], ["O", 0.1788, 0.4543, 0.8279], ["Hf", 0.1093, 0.6076, 0.4814], ["O", 0.1608, 0.9768, 0.2905], ["Hf", 0.845, 0.4416, 0.5971], ["Dy", 0.6921, 0.7912, 0.9162], ["O", 0.8928, 0.5286, 0.1846], ["Hf", 0.9796, 0.2046, 0.061], ["O", 0.7617, 0.7665, 0.7242], ["Hf", 0.7345, 0.8571, 0.3625], ["O", 0.2946, 0.9111, 0.072], ["O", 0.3643, 0.7189, 0.1847], ["O", 0.6404, 0.278, 0.1669], ["Hf", 0.6097, 0.3567, 0.3365], ["O", 0.4856, 0.7209, 0.5429], ["O", 0.5586, 0.6826, 0.7999], ["Hf", 0.8087, 0.5768, 0.3404], ["O", 0.9581, 0.5103, 0.7447], ["O", 0.8703, 0.99, 0.2894], ["O", 0.0514, 0.6152, 0.991], ["O", 0.2392, 0.274, 0.3722], ["O", 0.7709, 0.6373, 0.0073], ["O", 0.3896, 0.0912, 0.1978], ["O", 0.3711, 0.2488, 0.7117], ["Dy", 0.7529, 0.4523, 0.0757], ["O", 0.3408, 0.8044, 0.7283], ["O", 0.0534, 0.1322, 0.4396], ["Hf", 0.5041, 0.1848, 0.0645], ["O", 0.6581, 0.9115, 0.5544], ["O", 0.2364, 0.7217, 0.8995], ["O", 0.6028, 0.7985, 0.2407], ["Hf", 0.6462, 0.1144, 0.5027], ["O", 0.2332, 0.1984, 0.9943], ["O", 0.6431, 0.014, 0.3454], ["Hf", 0.4966, 0.1386, 0.7653], ["O", 0.2781, 0.9493, 0.5529]]}, "structure_after_r2scan": {"lattice_angstrom": [[11.0, -0.285, -0.441], [-0.285, 11.201, -0.176], [-0.441, -0.176, 10.873]], "sites_fractional": [["Dy", 0.3345, 0.1335, 0.4615], ["O", 0.1289, 0.2262, 0.2145], ["Hf", 0.0035, 0.9633, 0.8832], ["Hf", 0.2698, 0.4618, 0.3601], ["Hf", 0.922, 0.6735, 0.103], ["Hf", 0.1623, 0.8619, 0.65], ["O", 0.0658, 0.0017, 0.5951], ["O", 0.4374, 0.8414, 0.3863], ["O", 0.253, 0.4859, 0.1692], ["O", 0.4017, 0.1119, 0.8827], ["O", 0.1284, 0.6792, 0.6681], ["O", 0.5089, 0.2241, 0.4227], ["Hf", 0.2289, 0.0845, 0.1585], ["O", 0.8263, 0.1122, 0.0289], ["Hf", 0.805, 0.8837, 0.6445], ["O", 0.624, 0.2088, 0.8898], ["O", 0.5158, 0.9528, 0.7646], ["Hf", 0.4641, 0.8645, 0.5806], ["O", 0.9796, 0.1262, 0.8109], ["Hf", 0.2759, 0.3761, 0.6551], ["Dy", 0.4965, 0.6577, 0.3359], ["Hf", 0.5823, 0.6006, 0.6825], ["O", 0.6257, 0.5205, 0.2338], ["O", 0.1004, 0.797, 0.4542], ["O", 0.2644, 0.6473, 0.379], ["O", 0.8981, 0.2529, 0.2195], ["Hf", 0.7932, 0.1716, 0.8362], ["O", 0.1288, 0.3116, 0.9836], ["O", 0.684, 0.6886, 0.4163], ["O", 0.4813, 0.3794, 0.9864], ["O", 0.7274, 0.2125, 0.3709], ["Hf", 0.033, 0.679, 0.8308], ["O", 0.8023, 0.9721, 0.8182], ["O", 0.224, 0.5069, 0.547], ["Hf", 0.215, 0.6526, 0.0886], ["Hf", 0.0019, 0.9603, 0.4043], ["O", 0.582, 0.0588, 0.1031], ["O", 0.9181, 0.5764, 0.494], ["O", 0.849, 0.7395, 0.2567], ["Hf", 0.3024, 0.3962, 0.0164], ["Hf", 0.9846, 0.1687, 0.6128], ["O", 0.8747, 0.8496, 0.4821], ["Hf", 0.031, 0.3738, 0.8359], ["O", 0.1765, 0.9465, 0.8223], ["O", 0.9762, 0.8296, 0.7308], ["Hf", 0.2499, 0.8293, 0.3389], ["O", 0.491, 0.8529, 0.9927], ["O", 0.8907, 0.3182, 0.9442], ["O", 0.4184, 0.5004, 0.7072], ["O", 0.6974, 0.4747, 0.6868], ["Hf", 0.7441, 0.1226, 0.2068], ["Hf", 0.3666, 0.9311, 0.884], ["O", 0.9592, 0.7974, 0.9607], ["O", 0.4854, 0.0512, 0.5603], ["O", 0.4499, 0.4575, 0.3693], ["O", 0.119, 0.2895, 0.6982], ["O", 0.0715, 0.0536, 0.0404], ["Hf", 0.477, 0.9197, 0.181], ["O", 0.943, 0.3205, 0.5067], ["O", 0.3602, 0.577, 0.9993], ["O", 0.7264, 0.4392, 0.4416], ["Hf", 0.3448, 0.6247, 0.8238], ["Hf", 0.0305, 0.2957, 0.3534], ["O", 0.0949, 0.7221, 0.1951], ["O", 0.6713, 0.1714, 0.6731], ["O", 0.8309, 0.0648, 0.568], ["O", 0.8793, 0.2954, 0.7163], ["O", 0.0772, 0.4732, 0.3482], ["O", 0.2295, 0.4569, 0.8295], ["Hf", 0.0974, 0.6168, 0.4839], ["O", 0.1373, 0.9655, 0.286], ["Hf", 0.8436, 0.4399, 0.6016], ["Dy", 0.6628, 0.8084, 0.9106], ["O", 0.8546, 0.5176, 0.1711], ["Hf", 0.9874, 0.2144, 0.0688], ["O", 0.7079, 0.7481, 0.7184], ["Hf", 0.7291, 0.852, 0.3451], ["O", 0.3189, 0.9755, 0.0556], ["O", 0.3355, 0.7723, 0.1822], ["O", 0.6379, 0.2859, 0.1592], ["Hf", 0.5979, 0.3488, 0.3338], ["O", 0.4921, 0.6872, 0.5517], ["O", 0.5282, 0.6647, 0.8416], ["Hf", 0.7926, 0.5783, 0.3357], ["O", 0.9636, 0.5206, 0.7483], ["O", 0.855, 0.9905, 0.2824], ["O", 0.0412, 0.5758, 0.9892], ["O", 0.2353, 0.305, 0.448], ["O", 0.7517, 0.6569, 0.0008], ["O", 0.3598, 0.0317, 0.2851], ["O", 0.3758, 0.2321, 0.6547], ["Dy", 0.6766, 0.4769, 0.0533], ["O", 0.339, 0.7996, 0.7295], ["O", 0.0438, 0.1373, 0.4342], ["Hf", 0.5048, 0.2035, 0.0276], ["O", 0.6493, 0.9075, 0.5313], ["O", 0.207, 0.7203, 0.9108], ["O", 0.5958, 0.7898, 0.2132], ["Hf", 0.6505, 0.1014, 0.4901], ["O", 0.343, 0.2326, 0.1057], ["O", 0.6283, 0.0035, 0.3171], ["Hf", 0.508, 0.1354, 0.7365], ["O", 0.2881, 0.9226, 0.5284]]}, "run_times": ["r²SCAN and HSE06 on the channel's crystal in our DFT code (8 atoms): 28 s on 16 vCPUs (AMD EPYC).", "melt, quench and vibrations of the glass with PET-MAD, 6 runs (103 atoms): 875 to 1,876 s each on 4 vCPUs (AMD EPYC, Intel Xeon).", "r²SCAN relaxation of the glass in our DFT code, 6 runs (103 atoms): 170 to 494 s each on 16 vCPUs (AMD EPYC, Intel Xeon).", "levels of the glass in our DFT code, once with HSE06 and twice with dielectric-dependent PBE0, 6 runs (103 atoms): 437 to 1,045 s each on 16 vCPUs (AMD EPYC, Intel Xeon).", "melt and quench of the insulator on the channel with PET-MAD, 10 runs (230 atoms): 930 to 1,713 s each on 16 vCPUs (AMD EPYC, Intel Xeon).", "r²SCAN relaxation of the stack in our DFT code, 10 runs (230 atoms): 252 to 685 s each on 16 vCPUs (AMD EPYC, Intel Xeon)."]}